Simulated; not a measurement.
{"defect": "interstitial O", "place": "2.0 Å into the amorphous SiO₂ from interface 2, the first interface of SiO₂ with HfO₂", "stack": "HfO₂/SiO₂ on Si(001)", "series": ["interstitial O in a stack of HfO₂/SiO₂ on Si(001), by its depth at interface 2, the first interface of SiO₂ with HfO₂"], "model": "The clean cell has 289 atoms and is 10.9 × 10.9 Å in the plane. It repeats 16 Å of Si, 6 Å of amorphous SiO₂, 10 Å of amorphous HfO₂ and 6 Å of amorphous SiO₂, with no vacuum. The cell is a periodic stack of 16 Å of Si(001), at its own r²SCAN lattice in the plane, and 10 Å of amorphous HfO₂, of about 9.5 g/cm³, with 6 Å of amorphous SiO₂ between them on each side. The channel's two faces have 24 Si–O and 4 Si–H bonds, and 2 Si–Si between their own atoms. The film has just enough oxygen to close every shell. The learned potentials NEP89 and PET-MAD melted the film and cooled it over about 160 ps, with restraints that kept the faces' chosen bonds, the layers and a small dipole, and kept it from crystallising. It was chosen from several such quenches for a clean gap and a weak field in the channel, in r²SCAN. r²SCAN made and undid 24 defects in it, to let it settle, and relaxed its atoms and its period. A real interface has many local structures, and this is only one model.", "method": "Plane-wave PAW DFT in our DFT code, with waves that fade out about a cutoff of 510 eV and end at 561, the one k-point (¼, ¼, ¼) and 0.01 eV of Gaussian smearing. The meta-GGA r²SCAN and the screened hybrid HSE06 each relaxed all the atoms, at a fixed lattice. The learned potential PET-MAD, which knows no charge, relaxed 122 starts near this site and proposed 32 forms. Rough neutral single points, and then the relaxed states' orbitals, suggested which charges could be stable with the Fermi level between about -1.6 and 2.7 eV on HSE06's scale below. No charge past ±4 was tried, nor past ±2 in a cell that differs from the clean one only by an O atom or an added H. r²SCAN relaxed the likeliest forms, and some that were built by rule, with the charge 0, −1 or −2. In each charge that it held, it also relaxed any new form among the lowest two that another learned potential found from those forms and 32 or more distortions. That search had two rounds, whose starts and forms are counted together, repeats included. The second had more and other distortions, and handed up to twice as many forms to r²SCAN. HSE06 relaxed the lowest of them and further starts, with the charge −1 or −2. Each charge's lowest state was then solved again, in every functional, with a free spin and a search for lower electronic states. A charge counts only if it stays at the defect. Its periodic images are removed by this study's own solution of Komsa and Pasquarello's model, with a Gaussian charge and a fitted dipole between layers of calculated permittivity, lined up at the far atoms. As a check, HSE06 relaxed each state again in a cell of twice the area, without that search. A layer's band edges are calculated apart, in the same functional on a k-mesh, and lined up by the potential at its inner atoms. They are the bulk material's, and lack a thin layer's confinement, though a monolayer's are those of the lone sheet. A crystal's have r²SCAN's shift from spin–orbit coupling, which nothing else has, and a glass's lie in the tails of its bands. No energy has vibrations or temperature.", "known_errors": "Against 10 measured levels of dangling bonds at Si and SiC under SiO₂, HSE06 was 0.58 eV off on average (28% of the gap). That failed our check, as it did no better between like cases than predicting no change. On Si its +1/0 levels were on average 0.31 eV too low (28%), and its 0/−1 levels 0.13 eV too high (12%). On SiC those of a C adatom over a second-layer C, which may not be the measured centre, were 2.01 eV too high (62%). Against 46 measured levels of main-group defects in bulk crystals, placed in the middle of such stacks' channels, HSE06 gave a value for 43, and was 0.13 eV off on average (7% of the gap). That missed our marks, but beat predicting no change between like cases. Against 24 measured levels of transition metals placed likewise, HSE06 was 0.18 eV off on average (13% of the gap). That passed our check. Against 9 measured levels in insulators, which are less surely assigned, HSE06 gave a value for 7, and was 0.54 eV off on average (8% of the insulator's calculated gap), mostly too low. That missed our marks, but beat predicting no change between like cases. Against 36 measured valence offsets at insulators, HSE06 was 0.73 eV off on average (36% of their size), mostly too low. That missed our marks, but beat predicting no change between like cases. HSE06's isotropic hyperfine couplings were a median of 22% from 9 measured ones. That missed our marks, but beat predicting no change between like cases. This stack's HSE06 barrier for holes from Si into amorphous SiO₂, as a mean over its interfaces, is 0.61 eV (14%) under the median of 4 laboratories' measurements. This stack's HSE06 barrier for holes from amorphous HfO₂ into amorphous SiO₂, as a mean over its interfaces, is 0.54 eV (53%) under the median of 2 laboratories' measurements. This stack's HSE06 barrier for electrons from the valence edge of Si into amorphous SiO₂, as a mean over its interfaces, is 0.63 eV (15%) under the median of 2 laboratories' measurements. A 4×4 k-mesh moved r²SCAN's formation energies of seven defects by up to 0.03 eV (about 1%) in a stack on Si that is 12 Å wide, and a Si vacancy's by 0.18 eV (about 5%) in one of 11 Å. The search for forms had one round unless the method says two, and it can miss a lower one, above all in a glass. After one round, a harder search put some charge over 0.1 eV lower in r²SCAN in 18 of 70 random defects, by 0.55 eV on average (19% of those formation energies) and up to 1.3. After two, a third round did so in 8 of 50 others, by 0.47 eV on average (23% of those formation energies) and up to 1.0. A state with fewer than two unpaired electrons had our DFT code's light search for lower electronic states, and its standard one lowered none of 180 such states. In 139 defects, VASP's r²SCAN levels on the same structures differed by 0.02 eV on average (0.8% of the first layer's HSE06 gap).", "notes": ["In HSE06's charge −2 the added atom has displaced one of the stack's own, which leaves O173 as the interstitial. ", "None of the other charges that were tried gave HSE06 a deep level in that range. This cell can't show a shallow level.", "The defect may have further levels in its own layer's wider gap, since a charge whose orbital lies in the bands of Si can't be kept on it here."], "conventions": "Edges, levels and orbitals count from each functional's own valence edge of Si, where that layer comes nearest to the defect. A formation energy has the Fermi level there, and exchanges atoms with O₂ molecules. Atoms keep their numbers in the clean stack. The near atoms' places count from the defect's centre, with z across the layers. Each is at its periodic image nearest that, so a bond may cross the cell's edge. An IAO charge is an atom's charge in our DFT code's intrinsic atomic orbitals.", "band_edges_eV": {"HSE06": {"Si": {"valence": 0.0, "conduction": 1.13}, "amorphous SiO₂": {"valence": -3.5, "conduction": 3.97}, "amorphous HfO₂": {"valence": -3.2, "conduction": 2.36}}, "HISS": {"Si": {"valence": 0.0, "conduction": 1.41}, "amorphous SiO₂": {"valence": -4.02, "conduction": 4.52}, "amorphous HfO₂": {"valence": -3.62, "conduction": 2.73}}, "TASK": {"Si": {"valence": 0.0, "conduction": 1.0}, "amorphous SiO₂": {"valence": -3.25, "conduction": 5.24}, "amorphous HfO₂": {"valence": -2.93, "conduction": 2.39}}, "r²SCAN": {"Si": {"valence": 0.0, "conduction": 0.76}, "amorphous SiO₂": {"valence": -2.91, "conduction": 3.45}, "amorphous HfO₂": {"valence": -2.68, "conduction": 1.77}}, "G₀W₀ from HSE06, in the bulk crystal, on HSE06's scale, with no like correction to the defect's levels": {"known_error": "G₀W₀'s edges aren't shown to be better than the hybrids'. It has no vertex terms or vibrations, its gap of Si is 1.41 eV, or 26% over the 1.12 measured at room temperature, and a start from r²SCAN made seven crystals' gaps 6 to 15% narrower.", "Si": {"valence": -0.55, "conduction": 0.86}}}, "lowest held charges as the Fermi level rises through the gap of Si": {"HSE06": ["−2"], "HISS": ["−2"], "TASK": ["−2"], "r²SCAN": ["−2"]}, "charge_states": [{"charge": "−2", "formation_energy_eV": {"HSE06": -1.9, "HISS": -1.6, "r²SCAN": -2.63}, "in_HSE06": {"net_spin_moment_mu_B": 0, "atoms": [{"atom": "O290", "bonds_angstrom": {"Si135": 1.637, "Hf140": 2.057, "Hf208": 2.08}, "bond_angles_degrees": [97.2, 109.2, 147.0], "iao_charge": -0.82}, {"atom": "Si135", "bonds_angstrom": {"O264": 1.594, "O143": 1.631, "O173": 1.636, "O290": 1.637}, "bond_angles_degrees": [93.3, 107.0, 108.3, 112.5, 112.8, 121.9], "iao_charge": 1.77, "iao_charge_in_the_clean_stack": 1.75}, {"atom": "O200", "bonds_angstrom": {"Hf176": 1.968, "Hf255": 2.103, "Hf208": 2.11}, "bond_angles_degrees": [103.7, 105.7, 112.7], "iao_charge": -0.71, "iao_charge_in_the_clean_stack": -0.85}, {"atom": "O173", "bonds_angstrom": {"Si135": 1.636, "Hf140": 2.036}, "bond_angles_degrees": [98.1], "iao_charge": -0.89, "iao_charge_in_the_clean_stack": -0.85}, {"atom": "Hf208", "bonds_angstrom": {"O290": 2.08, "O200": 2.11, "O277": 2.152, "O128": 2.163, "O125": 2.194, "O256": 2.215, "O286": 2.216, "O273": 2.436}, "iao_charge": 1.53, "iao_charge_in_the_clean_stack": 1.54}], "new_bonds_angstrom": {"Si135–O290": 1.64, "Hf140–O290": 2.06, "Hf208–O290": 2.08}, "broken_bonds_angstrom": {"Si135–O200": 3.24, "O173–Hf208": 4.34}, "largest_move_of_a_host_atom_angstrom": {"within 5 Å": 1.89, "beyond": 0.19}, "localised_orbitals": [{"eV": -2.64, "spin": "both", "filling": 1.0, "share_on_the_near_atoms": 0.74, "largest_shares": {"O200": 0.21, "O290": 0.21, "O173": 0.14, "O128": 0.05}}], "included_correction_for_periodic_images_eV": -0.36, "near_atoms_angstrom": {"O290": [0.0, 0.0, 0.0], "Si135": [-0.98, -0.63, -1.15], "Hf140": [1.47, 0.68, -1.27], "Hf208": [0.14, 1.0, 1.82], "O173": [-0.06, -0.08, -2.38], "O200": [-0.86, -0.83, 2.09], "O286": [0.93, 2.26, 0.17], "O277": [1.67, -0.51, 1.85], "O264": [-2.45, -0.06, -0.87], "O139": [2.04, -1.52, -0.87], "O256": [-1.69, 1.88, 0.94], "O143": [-1.05, -2.26, -1.08], "Hf255": [0.67, -2.17, 2.61], "O252": [3.42, 0.42, -0.48], "O225": [-0.55, -3.31, 1.31], "Hf216": [-3.44, 0.98, 0.49], "Si271": [-0.52, -3.59, -0.34], "O125": [1.97, 2.02, 2.47], "O128": [-0.5, 0.75, 3.87], "O273": [-0.59, 3.13, 2.74], "Hf176": [-2.09, -0.81, 3.62]}}, "change of HSE06's formation energy in a cell of twice the area, eV": 0.06, "higher_forms_without_the_electronic_search": {"r²SCAN": [{"eV_higher": 0.56, "net_spin_moment_mu_B": 0, "new_bonds_angstrom": {"Si135–O290": 1.71, "Hf140–O277": 2.41, "O225–Hf274": 2.12, "Hf255–O290": 2.31, "Si271–O290": 1.69}, "broken_bonds_angstrom": {"Si135–O200": 3.01, "O173–Hf208": 3.64, "O225–Si271": 2.87}}, {"eV_higher": 0.96, "net_spin_moment_mu_B": 0, "new_bonds_angstrom": {"Si135–O290": 1.63, "Hf140–O290": 2.1, "Hf208–O290": 2.21}, "broken_bonds_angstrom": {"Si135–O173": 4.01, "Hf140–O286": 3.21, "O173–Hf208": 5.2}}]}}], "to_add_to_HSE06's_formation_energies_eV": {"with O from amorphous SiO₂ that is in equilibrium with the element Si": 4.29, "with O from amorphous HfO₂ that is in equilibrium with the element Hf": 5.2}, "charges_tried_and_not_held": {"HSE06": {"−1": "a hole lay in the stack's own filled states, wholly or in part"}, "r²SCAN": {"−1": "a hole lay in the stack's own filled states, wholly or in part"}}, "agreement_of_the_functionals": {"formation_energies_of_one_sign": "1 of 1"}, "run_times": ["r²SCAN relaxation in our DFT code, 13 runs (289 to 290 atoms): 156 to 1,048 s each on 16 vCPUs (AMD EPYC, AMD EPYC 9755, Intel Xeon).", "search of the defect's forms with the learned potential PET-MAD, 2 runs (290 atoms): 658 to 852 s each on 16 vCPUs (AMD EPYC, Intel Xeon).", "r²SCAN single point with a search for lower states in our DFT code, 2 runs (289 to 290 atoms): 184 to 239 s each on 32 vCPUs (AMD EPYC).", "r²SCAN rough single points on the proposed forms in our DFT code, 8 runs (290 atoms): 187 to 387 s each on 16 vCPUs (AMD EPYC, Intel Xeon).", "relaxations with a learned potential, and not DFT, 2 runs (290 atoms): 10 to 15 s each on one shared H100.", "HSE06 relaxation in our DFT code, 3 runs (289 to 290 atoms): 481 to 3,455 s each on 32 vCPUs (AMD EPYC, AMD EPYC 9755).", "HSE06 single point with a search for lower states in our DFT code, 2 runs (289 to 290 atoms): 73 to 74 s each on one H100.", "HISS single point with a search for lower states in our DFT code (290 atoms): 100 s on one H100.", "HISS single point with a search for lower states in our DFT code (289 atoms): 100 s on one H200.", "TASK single point with a search for lower states in our DFT code (290 atoms): 22 s on one H100.", "TASK single point with a search for lower states in our DFT code (289 atoms): 215 s on 32 vCPUs (AMD EPYC).", "r²SCAN relaxation in our DFT code (289 atoms): 34 s on one H100.", "HSE06 relaxation in our DFT code (578 atoms): 81 s on one H200.", "HSE06 relaxation in our DFT code (579 atoms): 83 s on one H100."]}